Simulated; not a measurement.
{"series": "Core levels after adsorption of H2O on amorphous HfO₂", "what_changes": "how the surface is ended", "about": "These values are gathered from the members' own records, and the series may have further members that aren't given here. A pair of members is compared in the methods that have both. The methods disagree on it if two put it in opposite orders, each by more than any stated margin, and it's otherwise too close to tell if one is within that margin. Signs are counted likewise. A percentage is null where the mean size is within the margin. Agreement between methods doesn't show that they're right.", "quantities": [{"quantity": "O 1s binding energy from the clean face's vacuum level, in eV", "methods_and_checks": ["Plane-wave PAW DFT in VASP 6.6.1, as the difference of total energies with and without a core hole, corrected on a surface for the hole's periodic images. Each functional takes the same structure, which r²SCAN+rVV10 in our DFT code relaxed, mostly from a learned potential's proposal. Each element's binding energies are tied to one measured line, so the functionals' agreement on their size shows little, and it's their changes between members that test them. The runs have a frozen core, and on our test molecules r²SCAN's 2p shifts of Al, Si, P and S were on average 6 to 7% larger than all-electron PySCF's, by up to 0.6 eV, and some metals' were off by as large a share or more. A small shift whose initial- and final-state parts nearly cancel can be off by a larger one. A member with unlike atoms of an element gives the sort that its note names. Unless the quantity names an element, that atom can be of another element from one member to the next, as the one that binds comes first. Outside metals each face has its own zero, its vacuum level, so a change of binding energy between faces includes that of their potentials, and spectra wouldn't show it as it stands. Members can differ in their site and coverage, and their own records have the known errors."], "members": [{"member": "amorphous HfO₂ with 6.7 F per nm²", "note": "1s of O in H2O, bonded to 2 H, and to Hf of the surface; its sort is unchecked against measurements", "r²SCAN": 540.09, "HSE06": 540.12, "PBEsol": 539.97}, {"member": "amorphous HfO₂ with 6.7 OH per nm²", "note": "1s of O in H2O, bonded to 2 H, and to Hf of the surface; its sort is unchecked against measurements", "r²SCAN": 537.86, "HSE06": 537.89, "PBEsol": 537.76}], "agreement": {"margin": 0.1, "all methods": {"on_each_member's_sign": {"agree": 2, "disagree": 0}, "on_each_pair's_order": {"agree": 1, "disagree": 0}}, "HSE06 against r²SCAN": {"on_each_member's_sign": {"agree": 2, "disagree": 0}, "on_each_pair's_order": {"agree": 1, "disagree": 0}, "mean_difference": 0.03, "mean_absolute_difference_as_percent_of_the_mean_size": 0.0, "mean_absolute_difference_in_changes_between_members_as_percent_of_their_mean_size": 0.0}, "PBEsol against r²SCAN": {"on_each_member's_sign": {"agree": 2, "disagree": 0}, "on_each_pair's_order": {"agree": 1, "disagree": 0}, "mean_difference": -0.11, "mean_absolute_difference_as_percent_of_the_mean_size": 0.0, "mean_absolute_difference_in_changes_between_members_as_percent_of_their_mean_size": 0.9}}}, {"quantity": "shift from free H2O's O bonded to 2 H, in eV", "methods_and_checks": ["Plane-wave PAW DFT in VASP 6.6.1, as the difference of total energies with and without a core hole, corrected on a surface for the hole's periodic images. Each functional takes the same structure, which r²SCAN+rVV10 in our DFT code relaxed, mostly from a learned potential's proposal. Each element's binding energies are tied to one measured line, so the functionals' agreement on their size shows little, and it's their changes between members that test them. The runs have a frozen core, and on our test molecules r²SCAN's 2p shifts of Al, Si, P and S were on average 6 to 7% larger than all-electron PySCF's, by up to 0.6 eV, and some metals' were off by as large a share or more. A small shift whose initial- and final-state parts nearly cancel can be off by a larger one. A member with unlike atoms of an element gives the sort that its note names. Unless the quantity names an element, that atom can be of another element from one member to the next, as the one that binds comes first. Outside metals each face has its own zero, its vacuum level, so a change of binding energy between faces includes that of their potentials, and spectra wouldn't show it as it stands. Members can differ in their site and coverage, and their own records have the known errors."], "members": [{"member": "amorphous HfO₂ with 6.7 F per nm²", "note": "1s of O in H2O, bonded to 2 H, and to Hf of the surface; counted from free H2O's O bonded to 2 H; its sort is unchecked against measurements", "r²SCAN": 0.19, "HSE06": 0.22, "PBEsol": 0.07}, {"member": "amorphous HfO₂ with 6.7 OH per nm²", "note": "1s of O in H2O, bonded to 2 H, and to Hf of the surface; counted from free H2O's O bonded to 2 H; its sort is unchecked against measurements", "r²SCAN": -2.04, "HSE06": -2.01, "PBEsol": -2.14}], "agreement": {"margin": 0.1, "all methods": {"on_each_member's_sign": {"agree": 1, "disagree": 0, "too_close_to_tell": 1}, "on_each_pair's_order": {"agree": 1, "disagree": 0}}, "HSE06 against r²SCAN": {"on_each_member's_sign": {"agree": 2, "disagree": 0}, "on_each_pair's_order": {"agree": 1, "disagree": 0}, "mean_difference": 0.03, "mean_absolute_difference_as_percent_of_the_mean_size": 2.7, "mean_absolute_difference_in_changes_between_members_as_percent_of_their_mean_size": 0.0}, "PBEsol against r²SCAN": {"on_each_member's_sign": {"agree": 1, "disagree": 0, "too_close_to_tell": 1}, "on_each_pair's_order": {"agree": 1, "disagree": 0}, "mean_difference": -0.11, "mean_absolute_difference_as_percent_of_the_mean_size": 9.9, "mean_absolute_difference_in_changes_between_members_as_percent_of_their_mean_size": 0.9}}}, {"quantity": "shift from the substrate's own line, of a surface atom that the species has changed, in eV", "methods_and_checks": ["Plane-wave PAW DFT in VASP 6.6.1, as the difference of total energies with and without a core hole, corrected on a surface for the hole's periodic images. Each functional takes the same structure, which r²SCAN+rVV10 in our DFT code relaxed, mostly from a learned potential's proposal. Each element's binding energies are tied to one measured line, so the functionals' agreement on their size shows little, and it's their changes between members that test them. The runs have a frozen core, and on our test molecules r²SCAN's 2p shifts of Al, Si, P and S were on average 6 to 7% larger than all-electron PySCF's, by up to 0.6 eV, and some metals' were off by as large a share or more. A small shift whose initial- and final-state parts nearly cancel can be off by a larger one. A member with unlike atoms of an element gives the sort that its note names. Unless the quantity names an element, that atom can be of another element from one member to the next, as the one that binds comes first. Outside metals each face has its own zero, its vacuum level, so a change of binding energy between faces includes that of their potentials, and spectra wouldn't show it as it stands. Members can differ in their site and coverage, and their own records have the known errors."], "members": [{"member": "amorphous HfO₂ with 6.7 F per nm²", "note": "4f7/2 of surface Hf bonded to 3 O and 3 F, and to O of the species; its sort is unchecked against measurements", "r²SCAN": 0.72, "HSE06": 0.75, "PBEsol": 0.67}, {"member": "amorphous HfO₂ with 6.7 OH per nm²", "note": "4f7/2 of surface Hf bonded to 6 O, and to O of the species; its sort is unchecked against measurements", "r²SCAN": 0.38, "HSE06": 0.4, "PBEsol": 0.34}], "agreement": {"margin": 0.1, "all methods": {"on_each_member's_sign": {"agree": 2, "disagree": 0}, "on_each_pair's_order": {"agree": 1, "disagree": 0}}, "HSE06 against r²SCAN": {"on_each_member's_sign": {"agree": 2, "disagree": 0}, "on_each_pair's_order": {"agree": 1, "disagree": 0}, "mean_difference": 0.025, "mean_absolute_difference_as_percent_of_the_mean_size": 4.5, "mean_absolute_difference_in_changes_between_members_as_percent_of_their_mean_size": 2.9}, "PBEsol against r²SCAN": {"on_each_member's_sign": {"agree": 2, "disagree": 0}, "on_each_pair's_order": {"agree": 1, "disagree": 0}, "mean_difference": -0.045, "mean_absolute_difference_as_percent_of_the_mean_size": 8.2, "mean_absolute_difference_in_changes_between_members_as_percent_of_their_mean_size": 2.9}}}]}